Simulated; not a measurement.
{"formula": "GaSiO3", "space_group": "P-31m", "property": "vacancy", "of": {"defect": "Ga vacancy", "charge": 0}, "method": {"name": "r²SCAN supercell, relaxed in a fixed cell", "program": "dft", "known_error": "In 25 pure metals the vacancy's energy was 0.3 eV from the measured one on average and up to 1.1 eV off, and five vacancies other than O's in compounds with a gap were 0.2 to 1.1 eV too low; no alloy or metallic compound was checked, and of magnetic compounds only two oxides, whose O vacancies were 0.3 and 0.9 eV too high."}, "notes": ["It is in a supercell of 80 atoms that repeats every 10.1 Å.", "In the compound the chemical potential of Ga is at most its element's, and wherever it is lower, the vacancy costs less by as much.", "Only the neutral defect was calculated, though in a crystal with a gap a charged one may cost less.", "The remaining notes are on the crystal's structure and ground state.", "The gap in r²SCAN is typically 20 to 30% too narrow, by our tests."], "caution": "Some of these results are doubtful; see the notes after them.", "structure": {"cell": {"a": 4.656, "c": 6.083}, "sites": [["Ga", "2e", 0, 0, 0.3036], ["Si", "2c", "1/3", "2/3", 0], ["O", "6k", 0.3648, 0, 0.16]], "relaxed_in": "r²SCAN", "starting_structure": "a calculated one from the Alexandria database"}, "values": {"formation_energy_with_its_atom_put_in_its_element_eV": 6.51, "the_same_with_no_atom_moved_eV": 7.96, "element_as": "α-Ga (space group Cmce)", "change_of_net_moment_muB": null}, "ground_state": {"method": "r²SCAN", "program": "dft", "energy_above_hull_meV_per_atom": 59, "magnetic_order": "none"}, "notes_on_the_results": {"notes": ["Relaxing moves the nearest atoms: 3 O by 0.08 Å outwards. The distances that shorten by 0.4 Å or more, to under 3.6 Å, are 3 Ga–O from 3.29 to 2.85 Å.", "It has a moment of 0.71 μB. This cell's electrons don't divide between the spins in whole numbers, as a lone defect's would, so its moment is unsure. The crystal's gap in r²SCAN is 4.58 eV, and the vacancy leaves 2.0 empty states in it, about 3.0 eV above the valence band, and 1.0 holes in the valence band or near it. Electrons or holes crowd the band of so small a cell, and an estimate of that, 0.13 eV, has been taken off the energy. Even so, the vacancy's energy can lie 0.5 eV from a lone one's.", "Many real oxides, nitrides and halides trap a hole on one or two anions beside a cation's vacancy, and a functional without exact exchange tends to spread it. So such a vacancy's empty levels may lie much deeper in the gap, and nothing here shows that it is a shallow acceptor.", "A learned potential (PET-OMat) gave DFT its first guess. It also pushed the atoms around this vacancy to look for other minima, and the lowest that it reached in that way led DFT to the same energy as another starting structure. From the undistorted crystal, DFT reached the same energy. Two further starting structures for DFT had a new bond between two of the vacancy's anions, or one anion moved into the empty site. Those gave no clearly lower form. Also relaxed: the same site from a starting structure with an anion in the empty site, 0.73 eV higher (its largest move is O's 1.87 Å and its shortest new contact is Ga–O at 1.81 Å)."]}, "run_times": {"this_property": ["The learned potential PET-OMat, relaxations of a supercell with a vacancy (79 atoms, 1 defect position): 60 s on 16 vCPUs (Intel Xeon).", "r²SCAN relaxation in a fixed cell, 11 runs (9 k-points): from 14 s (79 atoms, 7 steps) to 1.8 min (79 atoms, 9 steps) on 16 vCPUs, summing to 10 min.", "r²SCAN single point, 12 runs (79 atoms, spin-polarised): from 18 s to 1.7 min (both of those: 9 k-points) on 16 vCPUs, summing to 11 min.", "r²SCAN single point, 2 runs (10 atoms): 9 s (216 k-points) and 18 s (72 k-points) on 4 vCPUs (Intel Xeon).", "Together these used 6.0 vCPU-hours.", "Its runs, timed or not, include those on the perfect crystal, but not any shared ones behind its element's energy."]}}